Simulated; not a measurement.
{"formula": "Rb2HAsO4·2H2O", "space_group": "P2_1/c", "property": "elastic stiffness", "method": {"name": "r²SCAN, from the stresses under strains of about 1% with the atoms relaxed, at 0 K", "program": "dft", "known_error": "In our tests of r²SCAN on semiconductors and insulators without moments, the bulk modulus was typically 6% from the measured one (167 crystals), and the shear modulus 4%, mostly too high (57)."}, "notes": ["The constants are the independent ones, in Voigt's notation, with x along a and y in the plane of a and b.", "The remaining notes are on the crystal's structure and ground state.", "The gap in r²SCAN is typically 20 to 30% too narrow, by our tests."], "caution": "Some of these results are doubtful; see the notes after them.", "values": {"bulk_modulus_GPa": null, "shear_modulus_GPa": null, "young_modulus_GPa": null, "poisson_ratio": null, "elastically_stable": null, "elastic_constants_GPa": {"C11": 33.5, "C12": 18.9, "C13": 23.3, "C22": 47.2, "C23": 27.1, "C33": 37.8, "C44": 8.2, "C55": 15.8, "C66": 0.2, "C15": 7.6, "C25": -2.9, "C35": 8.3, "C46": 1.6}, "density_g_per_cm3": 3.14}, "structure": {"cell": {"a": 7.668, "b": 13.742, "c": 7.974, "beta": 119.25}, "sites": [["Rb", "4e", 0.2411, 0.2356, 0.2519], ["Rb", "4e", 0.2461, 0.5801, 0.757], ["H", "4e", 0.1722, 0.0315, 0.8844], ["H", "4e", 0.1605, 0.0853, 0.4534], ["H", "4e", 0.2726, 0.734, 0.4981], ["H", "4e", 0.3494, 0.0832, 0.0624], ["H", "4e", 0.3374, 0.0335, 0.6272], ["As", "4e", 0.2418, 0.6408, 0.2412], ["O", "4e", 0.0679, 0.572, 0.2539], ["O", "4e", 0.1344, 0.7241, 0.0656], ["O", "4e", 0.2067, 0.0897, 0.967], ["O", "4e", 0.3018, 0.0943, 0.5517], ["O", "4e", 0.3701, 0.7045, 0.4585], ["O", "4e", 0.4219, 0.5786, 0.2264]], "relaxed_in": "r²SCAN", "starting_structure": "a measured one from the Crystallography Open Database"}, "ground_state": {"method": "r²SCAN", "program": "dft", "energy_above_hull_meV_per_atom": 0, "magnetic_order": "none"}, "notes_on_the_results": {"notes": ["No moduli are given, since a strain in the proportions ε₄ = −0.2, ε₆ = 1 costs too little to tell whether the crystal is mechanically stable."]}, "run_times": {"this_property": ["r²SCAN relaxation in a fixed cell for the elastic constants, 9 runs (56 atoms, 32 k-points): from 32 s (7 steps) to 1.8 min (9 steps) on 16 vCPUs, summing to 12 min."]}}